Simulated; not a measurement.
{"material": "amorphous SiO₂/largely crystalline HfO₂ with an oxide layer of 50% Be and 50% P", "family": "dipole layers between amorphous silica and largely crystalline hafnia", "design": {"dopant": "Be", "codopant": "P", "share": 50}, "added_cations_1e14_per_cm2": {"Be": 3.63, "P": 3.63}, "method": "Learned potentials made this structure. NEP89 quenched the two films, and PET-MAD relaxed them, and then, with every mass set to 25 u, melted the middle of the stack at 5000 K, held it at 3200 K for 4.5 ps, cooled it to 1400 K in 9 ps and then to 100 K, and relaxed it. r²SCAN at 500 eV (PAW, Γ point, dipole correction) then relaxed it for up to 12 steps, towards 0.12 eV/Å. Atoms tagged 0 stayed where the potentials put them, and those tagged 2 moved as one body. The undoped stacks' and crystalline oxides' values were calculated beforehand in the DFT code, with the same PAW files. A threshold shift is the vacuum step of a blank, which is the same stack with a layer of HfO₂, less this stack's. In trials with P alone, no chain of bonds joined the silica to the hafnia in 3 of 16 cells. The shift of such a cell is that of two separate faces with the oxide between them, and not of a bonded gate stack.", "check_against_measurements": "This method missed its check: for six elements, differences between mean shifts were 0.32 V off, where 0.25 was allowed and predicting no change gives 0.44. That supports a large change's direction, and not its size. The other quantities are unchecked. No measured shift was compared for Be. No measured shift was compared for P.", "limits": "There is no silicon channel, gate metal or fixed charge, and the layer was put at the interface by hand. The potentials have no explicit long-range electrostatics. PET-MAD's energies favour large dipoles more than r²SCAN's do, so it probably exaggerates differences between layers. The slab's free faces can set its gap. The melt's height is fixed by an assumed volume for each oxide, which the added thickness mostly repeats.", "note": "This is one small glass. Its step scatters from glass to glass by 0.6 to 1.2 V, depending on the layer, so only the mean of many is a prediction. A state's shares are as the DFT code divides it among the atoms, and another division would give other shares.", "zero_of_the_shifts": "The blank only adds HfO₂ to HfO₂, which should shift nothing, yet its vacuum step lies 0.26 ± 0.05 V from that of the stack with no layer, for an unknown cause. So the zero of these shifts is unsure by about that much, and those from the blank were mostly more negative than the measured ones. This layer's mean shift is negative from the blank and positive from the stack with no layer, so the calculation doesn't show which way it moves a threshold.", "threshold_shift_of_all_cells_V": {"mean": -0.254, "standard_error": 0.106, "cells": 126, "mean_from_the_stack_with_no_layer": 0.026}, "r2SCAN": {"vacuum_step_hafnia_less_silica_eV": -1.45, "slab_gap_eV": 4.282, "highest_filled_state_shares": {"O": 0.96, "Si": 0.0, "Hf": 0.04, "P": 0.0, "Be": 0.0}, "lowest_empty_state_shares": {"O": 0.4, "Si": 0.0, "Hf": 0.6, "P": 0.0, "Be": 0.0}, "threshold_shift_V": -0.227, "largest_force_left_eV_per_angstrom": 0.078, "dopants": {"Be": {"effective_coordination_number": 2.88, "oxygen_bond_angstrom": 1.561, "share_of_its_oxygens_on_Si": 0.27, "share_of_its_oxygens_on_Hf": 0.36}, "P": {"effective_coordination_number": 3.95, "oxygen_bond_angstrom": 1.536, "share_of_its_oxygens_on_Si": 0.19, "share_of_its_oxygens_on_Hf": 0.44}}, "Si_O_Si_bridges": 45, "oxygens_on_one_Si": 6, "O_O_bonds": 0}, "structure_from_the_learned_potentials": {"cell_angstrom": [10.5, 10.5, 29.0], "elements": "O O O O Si O O Si Si Si O O Si O O O O Si Si O O O O O Si Si O Si O O O O O Si Si Si O Si Si Si Si O O O O O O Si O O O O O O O O O O Si Si Si O O Si O O Si O O O Si O O O Hf O O Hf O O O Hf O O Hf O Hf Hf O O O O Hf Hf Hf O O O Hf Hf O O O O O O O Hf Hf Hf Hf O O Hf Hf O O O O Hf O O Hf Hf O Hf O Hf O O O Hf O O O O O O Hf O O O O O O P O O O Be O O O Be P O O O Be P P Be O O O O", "tags": "0100101111100111011011101001101010000000011100100110101000010000011011102121121212222122211211122112222222111111122211111211211212121212222212111111111111111111111111", "positions_angstrom": [[6.782, 2.084, 7.422], [10.272, 6.998, 10.111], [2.41, 1.189, 8.22], [6.141, 0.869, 5.183], [1.829, 6.25, 13.037], [6.708, 7.78, 6.451], [5.641, 7.325, 12.1], [10.406, 1.03, 11.437], [10.126, 5.383, 9.663], [6.694, 8.544, 11.869], [2.548, 3.319, 11.931], [4.824, 8.987, 5.303], [7.979, 6.825, 6.869], [4.934, 2.046, 11.906], [4.662, 6.104, 9.928], [0.777, 5.097, 12.635], [10.348, 5.186, 8.104], [2.428, 0.337, 9.629], [8.645, 7.158, 9.77], [9.706, 1.882, 7.825], [1.362, 0.818, 10.736], [7.641, 8.969, 13.153], [8.478, 5.504, 9.952], [5.014, 4.557, 7.619], [5.234, 0.748, 10.965], [10.426, 5.354, 6.489], [1.465, 5.712, 6.037], [0.988, 3.737, 11.78], [2.154, 9.302, 9.227], [2.702, 5.34, 8.315], [0.547, 4.243, 10.306], [10.083, 3.88, 5.932], [0.033, 2.5, 12.161], [9.359, 0.531, 8.659], [7.016, 2.098, 5.809], [4.957, 0.007, 5.911], [5.346, 5.989, 5.361], [6.513, 0.741, 8.279], [1.21, 9.049, 7.943], [5.143, 7.518, 5.971], [9.977, 2.309, 6.278], [7.706, 8.111, 10.671], [9.846, 10.449, 12.46], [2.518, 5.67, 14.4], [9.336, 6.486, 5.993], [7.905, 10.429, 8.298], [3.84, 0.314, 10.343], [2.366, 6.455, 7.188], [0.948, 1.643, 5.943], [5.891, 9.925, 11.624], [6.185, 1.218, 9.767], [7.331, 5.355, 7.058], [0.955, 7.597, 13.303], [8.602, 1.874, 5.469], [4.077, 3.577, 9.875], [1.222, 7.476, 7.733], [6.362, 3.542, 5.409], [3.753, 7.246, 6.834], [2.174, 0.802, 6.623], [4.566, 6.228, 11.556], [5.979, 4.816, 6.339], [10.334, 9.829, 8.218], [5.356, 10.391, 7.508], [4.13, 4.898, 8.936], [1.809, 9.721, 6.595], [3.035, 6.6, 12.008], [4.109, 3.383, 11.498], [3.577, 0.885, 5.803], [9.363, 1.005, 10.189], [4.835, 4.712, 12.139], [0.467, 8.188, 14.718], [8.545, 7.534, 8.189], [7.674, 5.569, 21.991], [2.176, 9.375, 19.028], [2.422, 6.688, 22.288], [0.391, 2.509, 17.964], [4.401, 1.362, 17.953], [9.424, 1.436, 22.289], [5.12, 9.488, 19.35], [7.672, 8.095, 21.799], [6.691, 6.086, 17.558], [4.172, 4.104, 23.388], [4.164, 2.848, 21.805], [5.922, 8.061, 23.751], [2.422, 1.439, 22.289], [6.512, 3.316, 14.357], [5.924, 6.687, 22.283], [4.172, 9.354, 23.386], [2.425, 5.254, 23.817], [0.916, 1.006, 14.786], [4.726, 9.339, 16.272], [0.669, 8.094, 21.801], [7.811, 6.31, 19.137], [4.404, 7.687, 19.758], [2.781, 5.337, 18.506], [5.926, 5.253, 23.811], [0.67, 2.845, 21.806], [10.073, 9.358, 18.934], [8.666, 9.314, 17.265], [5.923, 1.437, 22.287], [9.423, 2.809, 23.759], [2.42, 8.061, 23.757], [5.922, 0.001, 23.814], [2.424, 0.003, 23.815], [4.172, 0.322, 21.995], [7.672, 2.845, 21.803], [5.917, 1.391, 20.214], [7.028, 10.212, 19.704], [0.682, 0.571, 18.747], [10.297, 3.426, 19.72], [5.655, 7.187, 16.375], [2.544, 6.843, 20.118], [1.692, 9.155, 15.206], [0.672, 9.35, 23.386], [7.673, 9.349, 23.384], [9.423, 10.5, 23.816], [4.259, 4.215, 19.089], [7.605, 8.448, 18.868], [5.982, 6.636, 20.174], [4.185, 2.362, 19.645], [7.556, 0.302, 17.996], [7.673, 0.32, 21.997], [10.341, 2.298, 16.044], [3.788, 10.066, 17.859], [9.422, 8.058, 23.754], [0.703, 7.888, 19.665], [9.569, 6.897, 20.181], [7.674, 4.103, 23.384], [7.268, 8.426, 15.885], [9.422, 5.252, 23.813], [2.138, 0.422, 16.872], [0.673, 4.102, 23.39], [2.374, 1.496, 20.002], [5.922, 2.812, 23.755], [8.739, 4.526, 19.376], [0.673, 0.318, 21.996], [0.675, 5.567, 21.997], [2.421, 2.812, 23.761], [9.425, 6.686, 22.284], [4.164, 8.097, 21.801], [4.066, 7.132, 17.873], [4.172, 5.571, 21.996], [10.025, 0.403, 16.969], [0.427, 6.83, 15.633], [5.448, 5.862, 15.028], [2.633, 4.306, 15.188], [3.92, 3.65, 14.733], [7.654, 1.256, 13.305], [9.783, 1.421, 20.062], [8.438, 10.475, 12.966], [1.462, 4.396, 19.535], [0.996, 6.603, 17.992], [9.538, 8.872, 14.983], [8.055, 8.58, 14.598], [2.054, 0.182, 15.331], [8.437, 2.185, 15.454], [10.119, 4.757, 16.773], [3.422, 0.432, 14.728], [5.356, 4.356, 14.635], [10.378, 6.206, 16.946], [7.138, 1.952, 14.578], [4.884, 0.115, 15.33], [6.154, 0.968, 15.242], [2.748, 4.739, 16.646], [1.376, 3.463, 15.06], [9.191, 7.065, 17.42]]}, "structure_after_r2SCAN": {"cell_angstrom": [10.5, 10.5, 29.0], "elements": "O O O O Si O O Si Si Si O O Si O O O O Si Si O O O O O Si Si O Si O O O O O Si Si Si O Si Si Si Si O O O O O O Si O O O O O O O O O O Si Si Si O O Si O O Si O O O Si O O O Hf O O Hf O O O Hf O O Hf O Hf Hf O O O O Hf Hf Hf O O O Hf Hf O O O O O O O Hf Hf Hf Hf O O Hf Hf O O O O Hf O O Hf Hf O Hf O Hf O O O Hf O O O O O O Hf O O O O O O P O O O Be O O O Be P O O O Be P P Be O O O O", "tags": "0100101111100111011011101001101010000000011100100110101000010000011011102121121212222122211211122112222222111111122211111211211212121212222212111111111111111111111111", "positions_angstrom": [[6.782, 2.084, 7.422], [10.276, 6.99, 10.112], [2.41, 1.189, 8.22], [6.141, 0.869, 5.183], [1.956, 6.175, 13.082], [6.708, 7.78, 6.451], [5.704, 7.304, 12.114], [10.463, 1.01, 11.434], [10.12, 5.377, 9.666], [6.763, 8.534, 11.931], [2.59, 3.325, 11.932], [4.824, 8.987, 5.303], [7.979, 6.825, 6.869], [4.952, 2.023, 11.904], [4.7, 6.099, 9.914], [0.853, 5.067, 12.692], [10.348, 5.186, 8.104], [2.467, 0.323, 9.624], [8.656, 7.158, 9.772], [9.706, 1.882, 7.825], [1.415, 0.829, 10.727], [7.738, 8.9, 13.23], [8.472, 5.508, 9.943], [5.014, 4.557, 7.619], [5.264, 0.713, 10.99], [10.426, 5.354, 6.489], [1.465, 5.712, 6.037], [1.022, 3.724, 11.796], [2.171, 9.295, 9.214], [2.702, 5.34, 8.315], [0.536, 4.25, 10.34], [10.083, 3.88, 5.932], [0.082, 2.474, 12.174], [9.359, 0.531, 8.659], [7.016, 2.098, 5.809], [4.957, 0.007, 5.911], [5.346, 5.989, 5.361], [6.513, 0.741, 8.279], [1.21, 9.049, 7.943], [5.143, 7.518, 5.971], [9.977, 2.309, 6.278], [7.752, 8.126, 10.699], [9.96, 10.398, 12.456], [2.707, 5.568, 14.402], [9.336, 6.486, 5.993], [7.905, 10.429, 8.298], [3.882, 0.266, 10.343], [2.366, 6.455, 7.188], [0.948, 1.643, 5.943], [5.96, 9.927, 11.705], [6.201, 1.184, 9.781], [7.331, 5.355, 7.058], [1.13, 7.535, 13.391], [8.602, 1.874, 5.469], [4.08, 3.571, 9.866], [1.222, 7.476, 7.733], [6.362, 3.542, 5.409], [3.753, 7.246, 6.834], [2.174, 0.802, 6.623], [4.64, 6.2, 11.547], [5.979, 4.816, 6.339], [10.334, 9.829, 8.218], [5.356, 10.391, 7.508], [4.13, 4.898, 8.936], [1.809, 9.721, 6.595], [3.112, 6.551, 12.008], [4.147, 3.371, 11.488], [3.577, 0.885, 5.803], [9.399, 0.984, 10.2], [4.913, 4.683, 12.109], [0.693, 8.122, 14.815], [8.545, 7.534, 8.189], [8.093, 5.342, 22.152], [2.536, 9.198, 19.222], [2.841, 6.462, 22.448], [0.721, 2.341, 18.1], [4.746, 1.172, 18.106], [9.843, 1.21, 22.45], [5.503, 9.269, 19.502], [8.091, 7.869, 21.96], [7.04, 5.934, 17.702], [4.591, 3.878, 23.548], [4.583, 2.621, 21.965], [6.342, 7.834, 23.911], [2.841, 1.213, 22.45], [6.719, 3.173, 14.553], [6.343, 6.46, 22.443], [4.591, 9.127, 23.546], [2.844, 5.028, 23.978], [1.248, 0.934, 14.977], [5.024, 9.171, 16.437], [1.088, 7.868, 21.962], [8.193, 6.134, 19.267], [4.805, 7.468, 19.923], [3.124, 5.169, 18.592], [6.345, 5.026, 23.972], [1.09, 2.619, 21.967], [10.464, 9.143, 19.008], [8.985, 9.151, 17.384], [6.343, 1.21, 22.448], [9.842, 2.583, 23.92], [2.839, 7.835, 23.918], [6.342, -0.226, 23.975], [2.843, -0.224, 23.976], [4.591, 0.096, 22.156], [8.091, 2.618, 21.964], [6.295, 1.189, 20.373], [7.407, 10.031, 19.856], [1.028, 0.372, 18.861], [10.668, 3.235, 19.873], [5.973, 7.009, 16.526], [2.934, 6.628, 20.261], [1.942, 9.061, 15.296], [1.092, 9.124, 23.547], [8.092, 9.123, 23.545], [9.843, 10.273, 23.977], [4.577, 4.025, 19.181], [7.986, 8.279, 19.025], [6.382, 6.418, 20.331], [4.568, 2.181, 19.79], [7.901, 0.133, 18.151], [8.092, 0.094, 22.158], [10.612, 2.19, 16.195], [4.138, 9.877, 18.054], [9.841, 7.832, 23.914], [1.091, 7.699, 19.818], [9.959, 6.707, 20.336], [8.094, 3.876, 23.545], [7.56, 8.266, 16.001], [9.841, 5.026, 23.974], [2.459, 0.216, 17.052], [1.092, 3.875, 23.551], [2.772, 1.319, 20.159], [6.341, 2.586, 23.916], [9.133, 4.348, 19.485], [1.092, 0.092, 22.157], [1.094, 5.34, 22.158], [2.841, 2.585, 23.922], [9.844, 6.459, 22.445], [4.583, 7.87, 21.962], [4.422, 6.933, 18.038], [4.591, 5.344, 22.157], [10.326, 0.253, 17.099], [0.701, 6.784, 15.76], [5.684, 5.698, 15.189], [2.837, 4.231, 15.233], [4.109, 3.55, 14.768], [7.844, 1.176, 13.433], [10.183, 1.205, 20.22], [8.578, 10.394, 13.024], [1.792, 4.245, 19.634], [1.334, 6.467, 18.102], [9.757, 8.806, 15.024], [8.255, 8.505, 14.671], [2.361, 0.06, 15.499], [8.706, 2.074, 15.579], [10.447, 4.647, 16.861], [3.734, 0.298, 14.907], [5.562, 4.202, 14.801], [10.706, 6.092, 17.062], [7.385, 1.828, 14.744], [5.184, -0.042, 15.509], [6.464, 0.804, 15.435], [3.0, 4.686, 16.686], [1.571, 3.403, 15.135], [9.506, 6.915, 17.56]]}, "run_times": ["melt and quench of 2 cells with the learned potential PET-MAD, 64 runs (166 atoms): 2,256 to 5,092 s each on 4 vCPUs (AMD EPYC, Intel Xeon).", "r²SCAN relaxation, 126 runs (166 atoms): 120 to 810 s each on 16 vCPUs (AMD EPYC, Intel Xeon).", "HSE06 single point, 4 runs (166 atoms): 592 to 668 s each on 16 vCPUs (AMD EPYC, Intel Xeon)."]}